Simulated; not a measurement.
{"step": "cyclo[CH(O)CH2CH2CHCHCH2CH2CH]* + O* → cyclo[CCH(O)CH2CH2CHCHCH2CH2]* + OH*", "face": "Rh(100)", "about": "Part of a network of reactions for the thermal atomic layer deposition of Rh on itself. The slab was cut from the crystal at rev-vdW-DF2's lattice (a = 3.811 Å), and is 7.6 Å thick, with its lowest 60% of atoms held. In rev-vdW-DF2 its surface energy is 14% above that of the lowest face that was tried, (111). In rev-vdW-DF2's tests of this slab with Cl, CO and an adatom, a finer k-mesh than the energies' moved an energy of adsorption by up to 0.01 eV (0.6%), a wider cell (where the site was the same) by 0.007 eV (0.4%), and more held layers by 0.02 eV (1.1%), where the percentages are of those energies' mean size.", "method": "Plane-wave PAW DFT in our DFT code. rev-vdW-DF2 made the structures and vibrations, from starts that learned potentials proposed, and r²SCAN+rVV10, optB88-vdW and RPBE are single points on those structures. optB88-vdW is close kin to rev-vdW-DF2, so their agreement shows little, and RPBE has no dispersion, so it binds large fragments too weakly. A star marks what is adsorbed. Each fragment is alone in its cell on a clean face, where a film that grows is crowded and rough. Energies are electronic, with no zero-point energy unless they say so. The slab is Rh125, with its lowest 75 atoms held, in a cell of 1.82 nm² by 25 Å, with a dipole correction. Its k-mesh is 2×2 shifted for structures and 3×3 shifted for energies, which are extrapolated from a Gaussian smearing of 0.2 eV. Each energy had a search for lower electronic states. rev-vdW-DF2's also tested for a magnet, and the other methods have spin only where it found one. Wavenumbers are with the slab held still, so by the reduced mass the stretch of a bond to one of its atoms is too low, by up to about half where that atom is much the lighter. Reactants and products are each at their lowest found, and apart, from runs that aren't among those timed here. Atoms count as bonded within 1.22 times the sum of their covalent radii plus 0.1 Å, and hollows of different stacking aren't told apart.", "search": "The learned potential PET-MAD began 18 scans and 40 guesses with the bonds half made, and refined the lowest, which it also tried at 24 other places. Another learned potential climbed from 32 copies of the lowest tops. DFT tried 2 of the lowest paths, and a lower one may exist. Moves between sites and conformers are taken to be faster than the step. One calculator jumped between all these structures, which is the likely cause of any warning on its trajectory's energy.", "known_errors": ["Against 15 barriers of small molecules on Ru, Rh, Ir and NiAl, derived from measurements (three are those of functionals that match molecular beams, one of them RPBE), the mean absolute error was 0.41 eV (46% of the mean size) in rev-vdW-DF2, 0.50 (55%) in r²SCAN+rVV10, 0.35 (39%) in optB88-vdW and 0.16 (18%) in RPBE. On average rev-vdW-DF2 put the 7 from the gas 0.56 eV (77%) too low, the 5 splittings on the surface 0.29 eV (31%) too low and the 3 recombinations 0.28 eV (22%) too high. In rev-vdW-DF2, 29 differences between them of over 0.2 eV (0.87 on average) were 58% off, and 86% had the right sign. So rev-vdW-DF2 missed our pass mark (0.2 eV and 25%, with differences under 50% off and 85% right in sign). RPBE met it. Trends between faces are barely tested. No measured case had a halogen, a precursor or a large ligand, or was on Mo or a silicide.", "A random 162 steps were searched again on PET-MAD alone, about three times as hard and from another seed. In rev-vdW-DF2 its top was over 0.1 eV lower (about 14% of a typical barrier) in 24, and that much higher in 11. Only 10 of the lower ones were converged saddles that lead to the products, and those were at most 0.5 eV lower.", "As a test of the program alone, VASP made r²SCAN+rVV10 single points on the same structures for 1099 steps of smaller fragments without spin. Its barriers differed from our DFT code's by a mean 0.004 eV (0.6% of their mean size), and by at most 0.03."], "outcome": "The top is a saddle that was converged on DFT's forces, with a negative curvature along its mode. DFT relaxations from its two sides gave the structures before and after it. Those could stop at 0.05 eV/Å, so either may be a shelf and no true minimum.", "top_above_the_reactants_eV": {"rev-vdW-DF2": 0.84, "r²SCAN+rVV10": 0.98, "optB88-vdW": 0.83, "RPBE": 0.83, "range": "0.15 eV, 17% of their mean size (0.15 eV without RPBE)"}, "reaction_energy_eV": {"rev-vdW-DF2": -0.69, "r²SCAN+rVV10": -0.69, "optB88-vdW": -0.71, "RPBE": -0.75, "range": "0.06 eV, 8% of their mean size (0.02 eV without RPBE)", "signs": "agree"}, "rates": {"about": "By transition-state theory, at kT/h over the highest in free energy of the top and the two sides, with no tunnelling, diffusion or count of equivalent paths. Where two fragments meet, a constant is per site, and is to be multiplied by both coverages. The adsorbate's atoms vibrate harmonically on a rigid slab, with imaginary modes and those under 50 cm⁻¹ raised to that, which understates the entropy of what is loosely bound.", "°C": [200, 300, 400], "forward": {"rev-vdW-DF2_zero_point_change_to_the_top_eV": -0.11, "rev-vdW-DF2_prefactor_over_the_top_at_300_°C_per_s": "5.8e+12", "log10_rate_constant_per_s": {"rev-vdW-DF2": [4.9, 6.3, 7.3], "r²SCAN+rVV10": [3.4, 5.1, 6.3], "optB88-vdW": [5.0, 6.4, 7.4], "RPBE": [5.0, 6.4, 7.4], "range": [1.6, 1.3, 1.1], "range_without_RPBE": [1.6, 1.3, 1.1]}}, "backward": {"rev-vdW-DF2_zero_point_change_to_the_top_eV": -0.16, "rev-vdW-DF2_prefactor_over_the_top_at_300_°C_per_s": "6.3e+12", "log10_rate_constant_per_s": {"rev-vdW-DF2": [-1.8, 0.8, 2.6], "r²SCAN+rVV10": [-3.3, -0.5, 1.5], "optB88-vdW": [-2.0, 0.6, 2.5], "RPBE": [-2.3, 0.4, 2.2], "range": [1.5, 1.3, 1.1], "range_without_RPBE": [1.5, 1.3, 1.1]}}}, "in_rev-vdW-DF2": {"apart": {"cyclo[CH(O)CH2CH2CHCHCH2CH2CH]*": "O to 2 Rh; C to 2 Rh (×2); H to 1 Rh (×2); C to 1 Rh", "O*": "O to 4 Rh", "OH*": "O to 2 Rh", "cyclo[CCH(O)CH2CH2CHCHCH2CH2]*": "O to 2 Rh; C to 2 Rh (×2); C to 1 Rh; H to 1 Rh"}, "along_the_path": {"before": {"eV_against_the_top_on_the_structures_mesh": -0.75, "parting_C4–H5_Å": 1.11, "forming_H5–O22_Å": 2.32, "bonded": "O to 2 Rh (×2); C to 1 Rh; C to 2 Rh (×2); H to 1 Rh (×2)"}, "top": {"eV_against_the_top_on_the_structures_mesh": 0.0, "parting_C4–H5_Å": 1.42, "forming_H5–O22_Å": 1.3, "bonded": "O to 2 Rh (×2); C to 1 Rh (×2); C to 2 Rh"}, "after": {"eV_against_the_top_on_the_structures_mesh": -1.53, "parting_C4–H5_Å": 3.19, "forming_H5–O22_Å": 0.98, "bonded": "O to 2 Rh (×2); C to 2 Rh (×2); C to 1 Rh; H to 1 Rh"}}, "at_the_top": {"bonds_to_the_slab_Å": {"O1–Rh(s)": [2.05, 2.11], "C4–Rh(s)": [1.99], "C12–Rh(s)": [2.23, 2.43], "C14–Rh(s)": [2.1], "O22–Rh(s)": [1.99, 2.01]}, "own_bonds_Å": {"O1–C2": 1.43, "C2–C4": 1.53, "C4–C6": 1.51, "C6–C9": 1.56, "C9–C12": 1.53, "C12–C14": 1.44, "C14–C16": 1.51, "C2–C19": 1.54, "C16–C19": 1.53}, "bader_charge_e": -1.18, "bader_charges_e": {"O1": -0.95, "C2": 0.48, "C4": -0.27, "C6": 0.03, "C9": 0.05, "C12": -0.14, "C14": -0.1, "C16": 0.04, "C19": 0.04, "O22": -0.83}, "work_function_eV": {"clean": 5.37, "with_it": 4.67}, "d_band_centre_of_the_bonded_atoms_when_clean_eV": -1.69, "largest_move_of_a_slab_atom_Å": 0.15, "wavenumbers_cm-1": "1647i 81 96 131 171 193 213 249 260 295 305 313 348 363 411 430 465 489 508 596 625 672 719 753 791 816 837 885 925 948 970 1009 1018 1043 1069 1099 1102 1135 1171 1182 1202 1210 1228 1231 1249 1263 1274 1309 1326 1339 1358 1400 1404 1415 1438 2513 2549 2792 2858 2868 2891 2903 2918 2949 2971 2992", "structure_Å": "O1 0.00 0.00 1.60; C2 -0.34 -1.01 2.54; H3 -1.13 -0.55 3.18; C4 -1.03 -2.23 1.94; H5 -2.36 -1.80 1.71; C6 -1.04 -3.47 2.80; H7 -1.40 -3.20 3.82; H8 -1.80 -4.17 2.40; C9 0.31 -4.23 2.96; H10 0.71 -4.05 3.97; H11 0.07 -5.31 2.92; C12 1.47 -4.00 1.99; H13 2.08 -4.95 1.88; C14 2.34 -2.85 2.03; H15 3.43 -3.13 1.92; C16 2.21 -1.66 2.95; H17 2.87 -1.83 3.82; H18 2.66 -0.79 2.42; C19 0.84 -1.24 3.51; H20 1.00 -0.28 4.03; H21 0.51 -1.95 4.28; O22 -3.59 -1.46 1.51; Rh(s) -1.27 0.03 -0.01; Rh(s) 1.46 -0.04 0.08; Rh(s) -1.20 -2.72 0.02; Rh(s) 1.41 -2.74 0.15; Rh(s) 1.40 -5.47 0.05; Rh(s) -3.99 -2.79 0.09; Rh(s) -3.93 -0.04 0.13"}}, "notes": ["Whatever has over nine atoms other than H is in a wider cell than the rest. Each energy is taken against its own cell's clean slab."], "run_times": ["a search for a fragment's poses with the learned potential PET-MAD (146 atoms): 1,124 s on 16 vCPUs (Intel Xeon).", "a search for a step's saddles with the learned potential PET-MAD (147 atoms): 2,578 s on 16 vCPUs (AMD EPYC).", "rev-vdW-DF2 search for a saddle and its ends in our DFT code, with the learned potential PET-MAD choosing the steps (147 atoms): 1,575 s on 16 vCPUs (AMD EPYC).", "rev-vdW-DF2 relaxation of a slab in our DFT code (125 atoms): 209 s on 16 vCPUs (Intel Xeon).", "a run of our DFT code that needed more memory, 2 runs (125 to 147 atoms): 338 to 912 s each on 16 vCPUs (AMD EPYC, Intel Xeon).", "rev-vdW-DF2 single point on a slab in our DFT code, with a search for lower electronic states, 2 runs (125 to 147 atoms): 461 to 1,073 s each on 32 vCPUs (AMD EPYC, Intel Xeon).", "r²SCAN+rVV10 single point on a slab in our DFT code, with a search for lower electronic states, 2 runs (125 to 147 atoms): 420 to 561 s each on 16 vCPUs (AMD EPYC, Intel Xeon).", "optB88-vdW single point on a slab in our DFT code, with a search for lower electronic states, 2 runs (125 to 147 atoms): 151 to 235 s each on 16 vCPUs (AMD EPYC).", "RPBE single point on a slab in our DFT code, with a search for lower electronic states, 2 runs (125 to 147 atoms): 203 to 285 s each on 16 vCPUs (AMD EPYC, Intel Xeon).", "rev-vdW-DF2 single point on a slab in our DFT code, with a search for lower electronic states (125 atoms): 210 s on 16 vCPUs (Intel Xeon).", "searches for saddles and their ends with a learned potential, and not DFT (147 atoms): 29 s on one shared H100.", "rev-vdW-DF2 force constants of an adsorbate by finite differences in our DFT code, 4 runs (147 atoms): 1,419 to 2,865 s each on 16 vCPUs (AMD EPYC, Intel Xeon)."]}